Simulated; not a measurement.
{"formula": "Rb2PbO3", "space_group": "Pnma", "property": "point defect", "of": {"defect": "F on O's site", "site": ["O", "4c", 0.3376, 0.25, 0.3885]}, "method": {"name": "HSE06 supercell at one k-point, with the atoms held where r²SCAN left them after a search in PBEsol, and corrected for its size", "program": "VASP 6.6.1, with our DFT code for the band gap and the permittivities, and pydefect 0.10.1 for the correction"}, "notes": ["Charges from +1 to −1 were calculated, in a supercell of 48 atoms whose images lie 9.6 Å apart. There, at one mean-value k-point, away from Γ, VASP relaxed eleven defect structures with PBEsol, and then, with r²SCAN, the best at each charge that the defect held. A relaxation stops, often at its first step in the second functional, once it is predicted to gain under 4 meV more in the first or 8 meV in the second, and that gain is counted. One that runs out of steps may have up to 50 meV left. The size correction (after Kumagai and Oba) uses a static permittivity of 7.5 to 12.8 by axis. Of two sites it is on the one that is lowest at a charge of +1, by 0.31 eV in PBEsol. Its other charges were started only there, and on another site its levels may differ.", "VASP then ran HSE06 on three of the defect's structures and on the perfect cell, with the atoms held. Those are the states that were stable in r²SCAN or might become so, and the hybrid hasn't tested any other charge. The valence-band top is the perfect cell's highest level, moved by r²SCAN's step from its k-point to the true top, and the gap of 2.7 eV is HSE06's by our DFT code. These values leave out spin–orbit coupling, which hardly changes the ground state's gap.", "Only the nearest neighbours are listed, so longer bonds may be left out.", "In such a compound of Pb, HSE06's gap may be too wide as well as too narrow, and the levels' depths err with it.", "The remaining notes are on the crystal's structure and ground state.", "The gap in r²SCAN is typically 20 to 30% too narrow, by our tests."], "caution": "Some of these results are doubtful; see the notes after them.", "structure": {"cell": {"a": 6.061, "b": 10.911, "c": 7.392}, "sites": [["Rb", "8d", 0.2346, 0.087, 0.1076], ["Pb", "4c", 0.2657, 0.25, 0.6571], ["O", "4c", 0.3376, 0.25, 0.3885], ["O", "8d", 0.0068, 0.1201, 0.7289]], "relaxed_in": "r²SCAN", "starting_structure": "a measured one from the Crystallography Open Database"}, "values": {"host_band_gap_eV": 2.74, "stable_charges": null, "transition_levels": [{"charges": "+1/0", "above_valence_band_eV": null, "below_conduction_band_eV": null}, {"charges": "0/-1", "above_valence_band_eV": null, "below_conduction_band_eV": null}]}, "ground_state": {"method": "r²SCAN", "program": "our DFT code", "energy_above_hull_meV_per_atom": 0, "magnetic_order": "none"}, "notes_on_the_results": {"notes": ["As the Fermi level rises through the gap, the defect's charge seems to go from +1 to 0, then −1. (+1/0) isn't settled: at a charge of 0, the study in r²SCAN, with self-interaction taken out, traps its electron, and the hybrid binds it less than that study does, and by under 0.6 eV if at all, on a structure from that study. Whatever that state's energy, the charges +1 and −1 cross 2.31 eV above the valence-band top and 0.43 eV below the conduction-band bottom, so the donor level is at least that deep. (0/−1) isn't settled: at a charge of 0, the study in r²SCAN, with self-interaction taken out, traps its electron, and the hybrid binds it less than that study does, and by under 0.6 eV if at all, on a structure from that study. The charge of −1 may not be stable at all, since the state at a charge of 0 may lie lower.", "Counting from the valence-band top, the study from r²SCAN's energies, in the same gap, has (+1/0) at 1.55 eV. That study's energy at a charge of 0 isn't plain r²SCAN's, whose self-interaction tends to spread a carrier. The trapped electron's energy is taken from its orbital, as calculated in the same structure without that carrier. Not all of that study's levels are settled.", "At a charge of +1, it has 1 Pb at 2.18 Å and 4 Rb at 2.92 to 3.11 Å, where O had 1 Pb at 2.03 Å and 4 Rb at 2.80 to 2.99 Å. At a charge of −1, it has 1 Pb at 2.60 Å, 4 Rb at 2.65 to 2.79 Å and 1 O at 3.02 Å, where O had 1 Pb at 2.03 Å and 2 Rb at 2.80 Å, and lies 0.9 Å off the site.", "At a charge of −1, HSE06 leaves a force of 0.7 eV/Å, net of any in the perfect cell, on an atom, so that state might gain up to some tenths of an eV by relaxing. With self-interaction taken out, the study in r²SCAN traps an electron 1.18 eV from the conduction-band bottom, at a charge of 0. Methods can differ by half an eV or more on such a carrier, even on one structure.", "These further numbers aren't settled. A state at a charge of 0 isn't counted, since a carrier is bound less than in r²SCAN with its self-interaction taken out. If it is counted, then by HSE06's own states, at +1, 0 and −1, (+1/0) lies 0.46 eV below the conduction-band bottom, and (0/−1) lies 0.39 eV below the conduction-band bottom.", "No starting structure put a second electron into the first one's distortion, so a state with two may lie lower than any here, which would deepen its level or add one."], "on_the_method": {"known_error": "Twenty donors' levels were 0.13 eV from measured ones on average, but the eight deeper than 0.1 eV were 0.3 off and the worst 1.2."}}, "run_times": {"this_property": ["Our DFT code, r²SCAN single point (24 atoms, 24 k-points): 15 s on 4 vCPUs (Intel Xeon).", "Our DFT code, HSE06 single point with band energies (24 atoms, 24 k-points, bands at 1 k-point): 97 s on 16 vCPUs (AMD EPYC).", "Our DFT code, r²SCAN single point with band energies (24 atoms, 54 k-points, bands at 4 k-points): 31 s on 4 vCPUs (Intel Xeon).", "Our DFT code, r²SCAN DFPT Γ-point phonons, permittivity and Born charges with their ground state (24 atoms, 36 k-points, further k-points of its own for the field's response): 3.9 min on 16 vCPUs (Intel Xeon).", "pydefect, finite-size charge corrections, 15 runs: 2 to 4 s each on 4 vCPUs (Intel Xeon), summing to 48 s.", "Its runs, timed or not, include those on the perfect crystal, and the semilocal search for the defect's structures."]}}